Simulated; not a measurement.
{"formula": "TiFePd4", "space_group": "Cmmm", "property": "magnetic ground state among collinear orders", "method": {"name": "r²SCAN", "program": "dft", "known_error": "On metals of V to Ni other than oxides and halides in our tests, it told rightly whether a magnet has a net moment or is an antiferromagnet in 82 of 96, made strong magnets' net moments 14% too large on average, and gave moments to 13 of 22 that have no magnetic order. Its competing phases and elements may have used any of our builds. Put on one zero, their energies agreed within 0.13 meV per atom in nine of ten, but about one magnetic run in fifty ended in another state."}, "notes": ["The moments are spins alone, and a site's is that within a sphere whose radius is about 0.4 of its atom's shortest bond.", "A label such as Pd1 counts that element's sites, in the structure's order.", "Moments that are too large can reverse the polarisation's sign, as they do in iron.", "r²SCAN puts the magnetic metals Cr, Fe and Co too low in energy beside many of their compounds, so one that has been made can seem unstable, most of all where that element is among its competing phases.", "In our tests r²SCAN made most magnetic metals' net moments too large, a few by over half. A weak moment can be several times too large, and even a large one may not be real."], "caution": "Some of these results are doubtful; see the notes after them.", "values": {"magnetic_order": "ferromagnetic", "kind_of_order_is_decided_in_this_method": true, "net_moment_μB_per_formula_unit": 3.06, "magnetisation_T": 0.41, "site_moments_μB": {"Ti": -0.44, "Fe": 3.14, "Pd1": 0.15, "Pd2": 0.13}, "spin_polarisation_at_fermi_level_percent": -40, "list_of_orders": [{"order": "parallel spins", "energy_meV_per_magnetic_atom": 0}, {"order": "spins opposed in none of the Fe–Fe pairs at 3.90 Å, none at 3.94 Å and all at 6.01 Å", "energy_meV_per_magnetic_atom": 8.0}, {"order": "spins opposed in none of the Fe–Fe pairs at 3.90 Å, half at 3.94 Å and none at 6.01 Å", "energy_meV_per_magnetic_atom": 32}, {"order": "spins opposed in none of the Fe–Fe pairs at 3.90 Å, all at 3.94 Å and all at 6.01 Å", "energy_meV_per_magnetic_atom": 66}, {"order": "spins opposed in all of the Fe–Fe pairs at 3.90 Å, none at 3.94 Å and half at 6.01 Å", "energy_meV_per_magnetic_atom": 90}]}, "structure": {"cell": {"a": 3.899, "b": 11.39, "c": 3.935}, "sites": [["Ti", "2a", 0, 0, 0], ["Fe", "2c", 0.5, 0, 0.5], ["Pd", "4i", 0, 0.3429, 0], ["Pd", "4j", 0, 0.1598, 0.5]], "relaxed_in": "r²SCAN", "starting_structure": "a calculated one from the Alexandria database"}, "ground_state": {"method": "r²SCAN", "program": "dft", "energy_above_hull_meV_per_atom": 73}, "notes_on_the_results": {"notes": ["By their coarse meshes of k-points, the list's energies can be several meV off.", "The polarisation is averaged over about 0.1 eV, and is negative since it favours the minority spin.", "The opposed moments on Ti are too small to count in the order's name, and over 0.5 μB they would make it ferrimagnetic.", "This is the lowest state found from nine collinear starts. The list's distances and energies, per Fe, are from rougher runs with fewer k-points, on the structure relaxed from parallel spins. With the two compared states relaxed and with the full k-points, the best other state lies 6.7 meV per Fe higher. The list leaves out further states, from +70 up."]}}